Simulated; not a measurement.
{"formula": "Sc6ZnAl3", "space_group": "P2_1/m", "property": "altermagnetism and spin splitting", "method": {"name": "r²SCAN", "program": "dft", "known_error": "Its classing of a given order agreed with a second analysis for all 137 antiferromagnets in our tests, so it is as sure as the calculated order and structure."}, "caution": "The crystal's structure or ground state is in some doubt; see the notes after the results.", "structure": {"cell": {"a": 8.352, "b": 4.831, "c": 10.615, "beta": 109.07}, "sites": [["Sc", "2e", 0.0385, 0.25, 0.4188], ["Sc", "2e", 0.2559, 0.25, 0.0027], ["Sc", "2e", 0.3607, 0.25, 0.3334], ["Sc", "2e", 0.4012, 0.25, 0.6281], ["Sc", "2e", 0.6582, 0.25, 0.1958], ["Sc", "2e", 0.8339, 0.25, 0.833], ["Zn", "2e", 0.5394, 0.25, 0.9027], ["Al", "2e", 0.1106, 0.25, 0.7183], ["Al", "2e", 0.7285, 0.25, 0.5299], ["Al", "2e", 0.9712, 0.25, 0.1256]], "relaxed_in": "r²SCAN", "starting_structure": "a calculated one from the Alexandria database"}, "values": {"is_altermagnet": false, "largest_spin_moment_within_a_sphere_μB": 0.27}, "ground_state": {"method": "r²SCAN", "program": "dft", "energy_above_hull_meV_per_atom": 37, "magnetic_order": "antiferromagnetic", "kind_of_order_is_decided_in_this_method": false}, "notes_on_the_results": {"notes": ["In the calculated order, spins are parallel out to 5.71 Å, and opposed in all of the Sc4–Sc4 pairs at 6.80 Å and in all of the Sc3–Sc4 pairs at 6.94 Å. An element's sites are numbered as they come in the structure. The real crystal's pattern can be another.", "It isn't an altermagnet, since a translation takes one spin's atoms to the other's, which makes the two spins' bands the same at every k-point. None of the orders that were searched is one.", "The remaining notes are on the crystal's structure and ground state.", "The magnetic order is undecided, since the lowest states are too close to rank with confidence. DFT often gives a metal weak moments that the real one lacks, so this one's may not be real."]}}